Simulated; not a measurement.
{"series": "Se on N in AlN", "what_changes": "the dopant's concentration, and with it the shape of its ordered array", "about": "These values are gathered from the members' own records, and the series may have further members that aren't given here. A pair of members is compared in the methods that have both. The methods disagree on it if two put it in opposite orders, each by more than any stated margin, and it's otherwise too close to tell if one is within that margin. Signs are counted likewise. A percentage is null where the mean size is within the margin. Agreement between methods doesn't show that they're right.", "quantities": [{"quantity": "free electrons for each dopant, with holes negative", "methods_and_checks": ["Plane-wave PAW calculations in VASP 6.6.1 (our patched build) of ordered supercells with the undoped lattice, on r²SCAN's structures (with rVV10 in a layered host), with no spin–orbit coupling. Our own script unfolds their bands onto the host's."], "members": [{"member": "1.39% of the N sites (6.7×10²⁰ cm⁻³)", "note": "It lowers its site's symmetry to the point group m. In r²SCAN, TASK and LAK it has a moment. In r²SCAN, TASK and LAK other states lie between the host's edges, so the cell's own gap is narrower.", "r²SCAN": 0.0, "TASK": 0.0, "LAK": 0.0}, {"member": "2.78% of the N sites (1.3×10²¹ cm⁻³)", "note": "It lowers its site's symmetry to the point group m. In HSE06, r²SCAN, TASK and LAK it has a moment. In r²SCAN a band edge isn't well defined. In HSE06, TASK and LAK other states lie between the host's edges, so the cell's own gap is narrower.", "HSE06": 0.0, "r²SCAN": 0.0, "TASK": 0.0, "LAK": 0.0}, {"member": "6.25% of the N sites (3.0×10²¹ cm⁻³)", "note": "The dopant's neighbours lie only 2.54 Å from the next dopant's, so this structure and its levels may be peculiar to this array. In HSE06, r²SCAN, TASK and LAK it has a moment. In HSE06, r²SCAN, TASK and LAK a band edge isn't well defined.", "HSE06": 0.0, "r²SCAN": 0.0, "TASK": 0.0, "LAK": 0.0}], "agreement": {"margin": 0.15, "all methods": {"on_each_member's_sign": {"agree": 0, "disagree": 0, "too_close_to_tell": 3}, "on_each_pair's_order": {"agree": 0, "disagree": 0, "too_close_to_tell": 3}}, "TASK against r²SCAN": {"on_each_member's_sign": {"agree": 0, "disagree": 0, "too_close_to_tell": 3}, "on_each_pair's_order": {"agree": 0, "disagree": 0, "too_close_to_tell": 3}, "mean_difference": 0.0, "mean_absolute_difference_as_percent_of_the_mean_size": null, "mean_absolute_difference_in_changes_between_members_as_percent_of_their_mean_size": null}, "LAK against r²SCAN": {"on_each_member's_sign": {"agree": 0, "disagree": 0, "too_close_to_tell": 3}, "on_each_pair's_order": {"agree": 0, "disagree": 0, "too_close_to_tell": 3}, "mean_difference": 0.0, "mean_absolute_difference_as_percent_of_the_mean_size": null, "mean_absolute_difference_in_changes_between_members_as_percent_of_their_mean_size": null}, "HSE06 against r²SCAN": {"on_each_member's_sign": {"agree": 0, "disagree": 0, "too_close_to_tell": 2}, "on_each_pair's_order": {"agree": 0, "disagree": 0, "too_close_to_tell": 1}, "mean_difference": 0.0, "mean_absolute_difference_as_percent_of_the_mean_size": null, "mean_absolute_difference_in_changes_between_members_as_percent_of_their_mean_size": null}}}, {"quantity": "the gap between the cell's own filled and empty bands, at the undoped lattice, in eV", "methods_and_checks": ["Plane-wave PAW calculations in VASP 6.6.1 (our patched build) of ordered supercells with the undoped lattice, on r²SCAN's structures (with rVV10 in a layered host), with no spin–orbit coupling. Our own script unfolds their bands onto the host's. It's over the k-points that were run, and counts the dopant's own bands. It's negative where they overlap, and isn't given where the carriers are clearly free or a band is partly filled."], "members": [{"member": "1.39% of the N sites (6.7×10²⁰ cm⁻³)", "note": "It lowers its site's symmetry to the point group m. In r²SCAN, TASK and LAK it has a moment. In r²SCAN, TASK and LAK other states lie between the host's edges, so the cell's own gap is narrower.", "r²SCAN": 0.879, "TASK": 1.454, "LAK": 1.268}, {"member": "2.78% of the N sites (1.3×10²¹ cm⁻³)", "note": "It lowers its site's symmetry to the point group m. In HSE06, r²SCAN, TASK and LAK it has a moment. In r²SCAN a band edge isn't well defined. In HSE06, TASK and LAK other states lie between the host's edges, so the cell's own gap is narrower.", "HSE06": 1.335, "r²SCAN": 0.912, "TASK": 1.5, "LAK": 1.3}, {"member": "6.25% of the N sites (3.0×10²¹ cm⁻³)", "note": "The dopant's neighbours lie only 2.54 Å from the next dopant's, so this structure and its levels may be peculiar to this array. In HSE06, r²SCAN, TASK and LAK it has a moment. In HSE06, r²SCAN, TASK and LAK a band edge isn't well defined.", "HSE06": 1.521, "r²SCAN": 1.139, "TASK": 1.53, "LAK": 1.403}], "agreement": {"margin": 0.01, "all methods": {"on_each_member's_sign": {"agree": 3, "disagree": 0}, "on_each_pair's_order": {"agree": 3, "disagree": 0}}, "TASK against r²SCAN": {"on_each_member's_sign": {"agree": 3, "disagree": 0}, "on_each_pair's_order": {"agree": 3, "disagree": 0}, "mean_difference": 0.518, "mean_absolute_difference_as_percent_of_the_mean_size": 53.0, "mean_absolute_difference_in_changes_between_members_as_percent_of_their_mean_size": 75.8}, "LAK against r²SCAN": {"on_each_member's_sign": {"agree": 3, "disagree": 0}, "on_each_pair's_order": {"agree": 3, "disagree": 0}, "mean_difference": 0.347, "mean_absolute_difference_as_percent_of_the_mean_size": 35.5, "mean_absolute_difference_in_changes_between_members_as_percent_of_their_mean_size": 48.1}, "HSE06 against r²SCAN": {"on_each_member's_sign": {"agree": 2, "disagree": 0}, "on_each_pair's_order": {"agree": 1, "disagree": 0}, "mean_difference": 0.402, "mean_absolute_difference_as_percent_of_the_mean_size": 39.2, "mean_absolute_difference_in_changes_between_members_as_percent_of_their_mean_size": 18.1}}}, {"quantity": "the change in the gap between the host's band edges, at the undoped lattice, in eV", "methods_and_checks": ["Plane-wave PAW calculations in VASP 6.6.1 (our patched build) of ordered supercells with the undoped lattice, on r²SCAN's structures (with rVV10 in a layered host), with no spin–orbit coupling. Our own script unfolds their bands onto the host's. None of these functionals has the carriers' dynamical screening, which narrows a real doped crystal's gap, and only the hybrid has part of their exchange. The gap's narrowing by carriers missed our check: for Si in β-Ga₂O₃ and Zn in GaAs, HSE06 gave only about 12% of that inferred from measurements, and the meta-GGAs about 5%. For 11 isovalent dopants in tetrahedral hosts and In₂O₃, HSE06's change of gap, with the lattice free, always had the measured sign, and a median error of 0.02 eV, or 18% (15 to 34% in the meta-GGAs). It missed our check on the differences between one host's dopants. The array's shape matters. For 147 dopants in two shapes of cell, scaled to one concentration, r²SCAN's change of gap differed by a median of 0.012 eV (28% of it), and for one in ten by over 0.04 eV, or more than its own size. The edges are the host's own, at Γ and at Γ, and each is the mean of any states that the dopant splits, at one k-point of the cell. Its own states, a split-off one or another valley may lie further into the gap."], "members": [{"member": "1.39% of the N sites (6.7×10²⁰ cm⁻³)", "note": "It lowers its site's symmetry to the point group m. In r²SCAN, TASK and LAK it has a moment. In r²SCAN, TASK and LAK other states lie between the host's edges, so the cell's own gap is narrower.", "r²SCAN": 0.001, "TASK": -0.017, "LAK": -0.011}, {"member": "2.78% of the N sites (1.3×10²¹ cm⁻³)", "note": "It lowers its site's symmetry to the point group m. In HSE06, r²SCAN, TASK and LAK it has a moment. In r²SCAN a band edge isn't well defined. In HSE06, TASK and LAK other states lie between the host's edges, so the cell's own gap is narrower.", "HSE06": -0.055, "TASK": -0.057, "LAK": -0.043}, {"member": "6.25% of the N sites (3.0×10²¹ cm⁻³)", "note": "The dopant's neighbours lie only 2.54 Å from the next dopant's, so this structure and its levels may be peculiar to this array. In HSE06, r²SCAN, TASK and LAK it has a moment. In HSE06, r²SCAN, TASK and LAK a band edge isn't well defined."}], "agreement": {"margin": 0.01, "all methods": {"on_each_member's_sign": {"agree": 1, "disagree": 0, "too_close_to_tell": 1}, "on_each_pair's_order": {"agree": 1, "disagree": 0}}, "LAK against TASK": {"on_each_member's_sign": {"agree": 2, "disagree": 0}, "on_each_pair's_order": {"agree": 1, "disagree": 0}, "mean_difference": 0.01, "mean_absolute_difference_as_percent_of_the_mean_size": 27.0, "mean_absolute_difference_in_changes_between_members_as_percent_of_their_mean_size": 20.0}}}, {"quantity": "the change in the gap once the lattice is free, in eV", "methods_and_checks": ["Plane-wave PAW calculations in VASP 6.6.1 (our patched build) of ordered supercells with the undoped lattice, on r²SCAN's structures (with rVV10 in a layered host), with no spin–orbit coupling. Our own script unfolds their bands onto the host's. None of these functionals has the carriers' dynamical screening, which narrows a real doped crystal's gap, and only the hybrid has part of their exchange. The gap's narrowing by carriers missed our check: for Si in β-Ga₂O₃ and Zn in GaAs, HSE06 gave only about 12% of that inferred from measurements, and the meta-GGAs about 5%. For 11 isovalent dopants in tetrahedral hosts and In₂O₃, HSE06's change of gap, with the lattice free, always had the measured sign, and a median error of 0.02 eV, or 18% (15 to 34% in the meta-GGAs). It missed our check on the differences between one host's dopants. The array's shape matters. For 147 dopants in two shapes of cell, scaled to one concentration, r²SCAN's change of gap differed by a median of 0.012 eV (28% of it), and for one in ten by over 0.04 eV, or more than its own size. The edges are the host's own, at Γ and at Γ, and each is the mean of any states that the dopant splits, at one k-point of the cell. Its own states, a split-off one or another valley may lie further into the gap. To that is added the undoped host's change of gap, in r²SCAN, under the strain that would free the doped cell."], "members": [{"member": "1.39% of the N sites (6.7×10²⁰ cm⁻³)", "note": "It lowers its site's symmetry to the point group m. In r²SCAN, TASK and LAK it has a moment. In r²SCAN, TASK and LAK other states lie between the host's edges, so the cell's own gap is narrower.", "r²SCAN": -0.102, "TASK": -0.119, "LAK": -0.113}, {"member": "2.78% of the N sites (1.3×10²¹ cm⁻³)", "note": "It lowers its site's symmetry to the point group m. In HSE06, r²SCAN, TASK and LAK it has a moment. In r²SCAN a band edge isn't well defined. In HSE06, TASK and LAK other states lie between the host's edges, so the cell's own gap is narrower.", "HSE06": -0.261, "TASK": -0.263, "LAK": -0.249}, {"member": "6.25% of the N sites (3.0×10²¹ cm⁻³)", "note": "The dopant's neighbours lie only 2.54 Å from the next dopant's, so this structure and its levels may be peculiar to this array. In HSE06, r²SCAN, TASK and LAK it has a moment. In HSE06, r²SCAN, TASK and LAK a band edge isn't well defined."}], "agreement": {"margin": 0.01, "all methods": {"on_each_member's_sign": {"agree": 2, "disagree": 0}, "on_each_pair's_order": {"agree": 1, "disagree": 0}}, "LAK against TASK": {"on_each_member's_sign": {"agree": 2, "disagree": 0}, "on_each_pair's_order": {"agree": 1, "disagree": 0}, "mean_difference": 0.01, "mean_absolute_difference_as_percent_of_the_mean_size": 5.2, "mean_absolute_difference_in_changes_between_members_as_percent_of_their_mean_size": 5.6}}}, {"quantity": "the lattice's mean linear strain over the dopants' density, in Å³", "methods_and_checks": ["r²SCAN in VASP 6.6.1 (our patched build): the stress of an ordered supercell, relaxed at the undoped lattice, over the host's stiffness. Against measured lattices, for 17 dopants in Si, Ge, diamond, GaAs, GaSb and two oxides, the median error in the strain over the dopants' density was 0.25 Å³, or 9%, with every sign right, which passed our check. In those oxides, Nb's in SrTiO₃ was 1% too large, and Sn's in In₂O₃ 37% too small. It has no layered host."], "members": [{"member": "1.39% of the N sites (6.7×10²⁰ cm⁻³)", "note": "It lowers its site's symmetry to the point group m. In r²SCAN, TASK and LAK it has a moment. In r²SCAN, TASK and LAK other states lie between the host's edges, so the cell's own gap is narrower.", "r²SCAN": 6.05}, {"member": "2.78% of the N sites (1.3×10²¹ cm⁻³)", "note": "It lowers its site's symmetry to the point group m. In HSE06, r²SCAN, TASK and LAK it has a moment. In r²SCAN a band edge isn't well defined. In HSE06, TASK and LAK other states lie between the host's edges, so the cell's own gap is narrower.", "r²SCAN": 6.08}, {"member": "6.25% of the N sites (3.0×10²¹ cm⁻³)", "note": "The dopant's neighbours lie only 2.54 Å from the next dopant's, so this structure and its levels may be peculiar to this array. In HSE06, r²SCAN, TASK and LAK it has a moment. In HSE06, r²SCAN, TASK and LAK a band edge isn't well defined.", "r²SCAN": 6.14}]}]}